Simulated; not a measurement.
{"formula": "LaNp4O12", "space_group": "P-1", "property": "magnetic ground state among collinear orders", "method": {"name": "r²SCAN+U (U = 1 eV on Np)", "program": "dft", "known_error": "Our tests don't give its error for the magnetic order of a compound of Np or Pu, and it can choose the wrong order, or give one to a crystal that really has none."}, "notes": ["The moments are spins alone, and a site's is that within a sphere whose radius is about 0.4 of its atom's shortest bond.", "A label such as Np1 counts that element's sites, in the structure's order.", "The values with spin–orbit coupling rest on a further run, with no atom moved and the spins started along c. All the others leave it out. A small change in an actinide's spin doesn't show that the coupling matters little.", "The moments on neptunium are the spins alone, without the orbital moment, which opposes the spin and is usually as large or larger. The real moments on neptunium, and their order, may be quite different, or they may vanish.", "With spin–orbit coupling a gap in r²SCAN+U is usually too narrow, so it needn't be nearer the real one than the gap without.", "With a U, an order of the f orbitals can distort a crystal far more than it really does."], "caution": "Some of these results are doubtful; see the notes after them.", "values": {"magnetic_order": "antiferromagnetic", "kind_of_order_is_decided_in_this_method": false, "net_moment_μB_per_formula_unit": 0.0, "site_moments_μB": {"Np1": [0.95, -0.95], "Np4": [1.63, -1.63], "Np2": [1.74, -1.74], "Np3": [1.77, -1.77], "O1": [0.04, -0.04], "O6": [0.09, -0.09], "O2": [0.05, -0.05], "O3": [0.09, -0.09], "O5": [0.06, -0.06]}, "with_spin_orbit": {"sizes_of_spin_moments_μB": {"Np": {"from": 0.88, "to": 1.63}}}, "without_it_on_the_same_k_points": {"sizes_of_spin_moments_μB": {"Np": {"from": 0.95, "to": 1.77}}}, "list_of_orders": [{"order": "the ground state's order (spins opposed in all of the Np1–Np2 pairs at 4.16 Å, none of the Np3–Np4 pairs at 4.16 Å, all of the Np1–Np3 pairs at 4.21 Å, none of the Np1–Np4 pairs at 4.22 Å and all of the Np2–Np3 pairs at 4.22 Å)", "energy_meV_per_magnetic_atom": -1.9}, {"order": "spins opposed in none of the Np1–Np2 pairs at 4.16 Å, none of the Np3–Np4 pairs at 4.16 Å, all of the Np1–Np3 pairs at 4.21 Å, all of the Np1–Np4 pairs at 4.22 Å and all of the Np2–Np3 pairs at 4.22 Å", "energy_meV_per_magnetic_atom": -1.3}, {"order": "spins opposed in all of the Np1–Np2 pairs at 4.16 Å, none of the Np3–Np4 pairs at 4.16 Å, all of the Np1–Np3 pairs at 4.21 Å, all of the Np1–Np4 pairs at 4.22 Å and none of the Np2–Np3 pairs at 4.22 Å", "energy_meV_per_magnetic_atom": -1.2}, {"order": "parallel spins", "energy_meV_per_magnetic_atom": 0}, {"order": "spins opposed in all of the Np1–Np2 pairs at 4.16 Å, all of the Np3–Np4 pairs at 4.16 Å, all of the Np1–Np3 pairs at 4.21 Å, all of the Np1–Np4 pairs at 4.22 Å and all of the Np2–Np3 pairs at 4.22 Å", "energy_meV_per_magnetic_atom": 1.6}]}, "structure": {"cell": {"a": 7.182, "b": 7.217, "c": 7.221, "alpha": 109.7, "beta": 108.47, "gamma": 108.3}, "sites": [["La", "1a", 0, 0, 0], ["Np", "1b", 0, 0, 0.5], ["Np", "1c", 0, 0.5, 0], ["Np", "1d", 0.5, 0, 0], ["Np", "1h", 0.5, 0.5, 0.5], ["O", "2i", 0.0029, 0.7425, 0.3108], ["O", "2i", 0.2075, 0.1834, 0.416], ["O", "2i", 0.2157, 0.4299, 0.1692], ["O", "2i", 0.2405, 0.8144, 0.0466], ["O", "2i", 0.2602, 0.0541, 0.8241], ["O", "2i", 0.4394, 0.6962, 0.6932]], "relaxed_in": "r²SCAN+U (U = 1 eV on Np)", "starting_structure": "a calculated one from the Alexandria database"}, "ground_state": {"method": "r²SCAN+U", "program": "dft", "energy_above_hull_meV_per_atom": 62}, "notes_on_the_results": {"notes": ["By their coarse meshes of k-points, the list's energies can be several meV off.", "The crystal's relaxation began in space group I4/mmm with 17 atoms in the primitive cell, and didn't keep that symmetry.", "The magnetic order is undecided, since the lowest states are too close to rank with confidence. One of them has a net moment of 1.0 μB per formula unit, and the values are for another. Spins are opposed in all of the Np1–Np2 pairs at 4.16 Å and in none of the Np3–Np4 pairs at 4.16 Å. The pairs that O bridges at over 140° are Np–O–Np at 4.16 Å (158 to 160°) and 4.21 Å (152 to 154°), half opposed.", "This is the lowest state found from 33 collinear starts. The list's distances and energies, per Np, are from rougher runs with fewer k-points, on the structure relaxed from parallel spins. With the full k-points, and relaxed only where that promised a gain, this state lies 1.9 meV per Np below parallel spins. Relaxing this order promised next to no gain, so its structure is the one to which the parallel start relaxed. In the rougher runs, an opposed order at −0.7 meV per Np has a gap in r²SCAN+U that is 0.23 eV wider than parallel spins'. The list leaves out further states, from −0.9 up.", "The electrons with a U may settle in several states, and this is the lowest that a search found in this cell. The orbitals with a U have less symmetry than the starting structure, and the atoms were free to follow.", "The ground state's band edges weren't searched for again with spin–orbit coupling, so its gap with that may be too wide."]}}